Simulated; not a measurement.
{"material": "amorphous Dy₀.₇Ga₀.₃O₁.₅ on GaN", "family": "amorphous insulators on GaN and silicon carbide", "design": {"channel": "GaN", "host": "Dy", "guest": "Ga", "share": 0.3, "nitrogen": 0}, "what": "one cell of amorphous Dy₀.₇Ga₀.₃O₁.₅", "formula": "Dy28Ga12O60", "method": "Quenched from the melt with the learned potential PET-MAD, which also gave the vibrations, and relaxed with its cell in r²SCAN (our DFT code). The gap with vibrations is from one snapshot, so its difference from the gap at rest is noisy. A gap is at Γ. It passes over one filled level for every 20 anions, and up to as many empty ones that are spread over fewer than ten atoms. The optical permittivity is from r²SCAN in VASP.", "check_against_measurements": {"summary": "Barriers for holes were compared with 18 photoemission values from three groups, mostly of simple oxides on GaN. A change of insulator within one group's values was 0.63 eV off, against 1.03 eV for predicting no change, but among the metal oxides alone it was hardly better than predicting no change. Barriers for electrons failed the same check (1.6 eV off, no better than no change), and oxynitrides, the interface's own dipole and the other properties are unchecked.", "properties": {"barrier for holes": {"bar": "missed, with an error in a change of 0.63 eV, where 0.5 was allowed and predicting no change gives 1.03", "least_change_taken_as_resolved": "0.65 eV"}}, "failed": {"barrier for electrons": "an error in a change of 1.63 eV, against a bar of 0.50 and 1.60 for predicting no change"}}, "caveats": ["The learned potential treated Dy as Y. DFT has Dy with its 4f shell in the core, so the edges leave out any 4f levels.", "The hybrid's gaps of these glasses can miss those of real films by about 2 eV either way. Silica's is 9.9 eV against a measured 8.9 (Afanas'ev and Stesmans, 2000), and MgO's barriers on GaN are 2.3 eV for holes and 0.1 for electrons, against a measured 1.2 and 2.8 (Supardan and colleagues, 2019)."], "caution": "Some of these results are doubtful; see the notes after them.", "quench_ps": 13.8, "partly_crystallised": false, "density_g_cm3": 7.046, "optical_permittivity_zz": 3.557, "gap_ev": {"r2scan": 3.659, "hse06": 4.707, "dielectric_dependent_pbe0": 5.731, "dielectric_dependent_pbe0_with_vibrations": 5.574}, "cations": {"Dy": {"anions_around": 6.25, "median_bond_angstrom": 2.269}, "Ga": {"anions_around": 4.167, "median_bond_angstrom": 1.861}}, "largest_force_left_ev_angstrom": 0.035, "structure_from_learned_potential": {"lattice_angstrom": [[11.496, 0.0, 0.0], [0.0, 11.496, 0.0], [0.0, 0.0, 11.496]], "sites_fractional": [["O", 0.1371, 0.9207, 0.1385], ["Ga", 0.6947, 0.3517, 0.2743], ["O", 0.8959, 0.3575, 0.6309], ["O", 0.4254, 0.4462, 0.6968], ["Dy", 0.1448, 0.7632, 0.8491], ["Ga", 0.6657, 0.3127, 0.0336], ["O", 0.7245, 0.2291, 0.1782], ["Dy", 0.4186, 0.1111, 0.3649], ["O", 0.8829, 0.0576, 0.3922], ["O", 0.3579, 0.2231, 0.5305], ["Dy", 0.8514, 0.7396, 0.3497], ["O", 0.9713, 0.5981, 0.2734], ["Ga", 0.0257, 0.7745, 0.6038], ["O", 0.9522, 0.1765, 0.7935], ["O", 0.5037, 0.8013, 0.0784], ["Dy", 0.5834, 0.5304, 0.7804], ["Dy", 0.7202, 0.0393, 0.485], ["Dy", 0.7721, 0.2579, 0.7393], ["O", 0.306, 0.0032, 0.7072], ["Dy", 0.2701, 0.0601, 0.8889], ["O", 0.0877, 0.1728, 0.3149], ["O", 0.087, 0.9607, 0.8864], ["Ga", 0.1176, 0.5136, 0.9503], ["Dy", 0.059, 0.3234, 0.6958], ["O", 0.8474, 0.3727, 0.3384], ["O", 0.4579, 0.7153, 0.6879], ["O", 0.9499, 0.6469, 0.5314], ["O", 0.7118, 0.8612, 0.4192], ["O", 0.4632, 0.7858, 0.428], ["Ga", 0.9693, 0.4407, 0.2563], ["Ga", 0.8312, 0.9302, 0.087], ["O", 0.923, 0.073, 0.0891], ["Dy", 0.9567, 0.2558, 0.9674], ["O", 0.7647, 0.0783, 0.6693], ["O", 0.6554, 0.6605, 0.9183], ["O", 0.7827, 0.3134, 0.9243], ["O", 0.1532, 0.4459, 0.5699], ["O", 0.6964, 0.6702, 0.2304], ["O", 0.6946, 0.9543, 0.1618], ["Ga", 0.6165, 0.5703, 0.3368], ["Dy", 0.5265, 0.3096, 0.5632], ["Dy", 0.5706, 0.6073, 0.079], ["Dy", 0.5538, 0.0146, 0.0499], ["O", 0.7038, 0.6301, 0.4557], ["O", 0.0482, 0.7993, 0.382], ["O", 0.5739, 0.1833, 0.7209], ["Ga", 0.505, 0.2328, 0.8555], ["O", 0.4423, 0.5932, 0.9312], ["Dy", 0.798, 0.7438, 0.8318], ["Dy", 0.4706, 0.7797, 0.8806], ["O", 0.2579, 0.7301, 0.2391], ["O", 0.4589, 0.9731, 0.2433], ["O", 0.8351, 0.9076, 0.9296], ["O", 0.6441, 0.4361, 0.1399], ["O", 0.1201, 0.4269, 0.318], ["O", 0.5419, 0.9507, 0.5903], ["O", 0.7251, 0.8651, 0.7103], ["Dy", 0.3262, 0.8798, 0.1265], ["Dy", 0.9239, 0.9856, 0.7621], ["O", 0.1264, 0.1794, 0.5813], ["O", 0.0022, 0.9331, 0.5903], ["O", 0.2992, 0.8421, 0.9269], ["Dy", 0.6273, 0.7653, 0.576], ["O", 0.9741, 0.7729, 0.7594], ["O", 0.5471, 0.3852, 0.9084], ["Ga", 0.3669, 0.6823, 0.3445], ["O", 0.7259, 0.627, 0.6903], ["Dy", 0.1862, 0.2823, 0.1602], ["Ga", 0.0665, 0.0173, 0.0376], ["O", 0.223, 0.43, 0.0411], ["Ga", 0.2673, 0.1064, 0.5962], ["O", 0.6083, 0.4175, 0.3925], ["O", 0.2946, 0.6035, 0.4589], ["O", 0.3669, 0.0439, 0.0415], ["Dy", 0.5878, 0.8348, 0.2697], ["O", 0.5485, 0.9585, 0.8624], ["O", 0.6662, 0.4, 0.6567], ["Dy", 0.2936, 0.5703, 0.6464], ["O", 0.3194, 0.2501, 0.2905], ["Dy", 0.3592, 0.8628, 0.5803], ["O", 0.1362, 0.1624, 0.0138], ["O", 0.4804, 0.6084, 0.2613], ["O", 0.2149, 0.564, 0.8238], ["O", 0.1879, 0.7487, 0.6404], ["O", 0.902, 0.8239, 0.1807], ["Dy", 0.1076, 0.5905, 0.4269], ["Dy", 0.8026, 0.5072, 0.5654], ["Dy", 0.1937, 0.2955, 0.4352], ["Dy", 0.0651, 0.9936, 0.4206], ["O", 0.0713, 0.658, 0.9991], ["Dy", 0.9011, 0.1813, 0.2562], ["O", 0.0388, 0.3991, 0.8735], ["O", 0.273, 0.003, 0.464], ["O", 0.5895, 0.1695, 0.4384], ["O", 0.5852, 0.182, 0.9843], ["Ga", 0.6193, 0.0034, 0.7254], ["Dy", 0.0723, 0.7437, 0.1771], ["O", 0.9884, 0.3331, 0.1404], ["Dy", 0.3509, 0.4327, 0.8986], ["O", 0.3461, 0.2375, 0.8547]]}, "structure_after_r2scan": {"lattice_angstrom": [[11.62, -0.047, 0.027], [-0.047, 11.326, -0.207], [0.027, -0.207, 11.369]], "sites_fractional": [["O", 0.1416, 0.9238, 0.1467], ["Ga", 0.6859, 0.2972, 0.3407], ["O", 0.8961, 0.3715, 0.6445], ["O", 0.4219, 0.4442, 0.6867], ["Dy", 0.1393, 0.7679, 0.8462], ["Ga", 0.6793, 0.3096, 0.0724], ["O", 0.7261, 0.2217, 0.2029], ["Dy", 0.4207, 0.109, 0.3679], ["O", 0.888, 0.0461, 0.3967], ["O", 0.3635, 0.2172, 0.5343], ["Dy", 0.8455, 0.7341, 0.3306], ["O", 0.9709, 0.59, 0.2695], ["Ga", 0.0201, 0.7719, 0.6046], ["O", 0.9544, 0.1847, 0.7929], ["O", 0.5008, 0.8004, 0.0699], ["Dy", 0.574, 0.5428, 0.7664], ["Dy", 0.7305, 0.0281, 0.4924], ["Dy", 0.7741, 0.2698, 0.7523], ["O", 0.3073, 0.9982, 0.7077], ["Dy", 0.2709, 0.0636, 0.8917], ["O", 0.0886, 0.1681, 0.3241], ["O", 0.0844, 0.9616, 0.888], ["Ga", 0.1178, 0.5156, 0.9543], ["Dy", 0.0583, 0.3389, 0.704], ["O", 0.846, 0.3614, 0.3683], ["O", 0.4561, 0.7159, 0.6773], ["O", 0.9475, 0.6426, 0.5282], ["O", 0.7108, 0.8563, 0.4084], ["O", 0.4658, 0.7853, 0.4185], ["Ga", 0.9612, 0.4308, 0.2728], ["Ga", 0.8301, 0.9258, 0.0789], ["O", 0.9253, 0.0695, 0.0905], ["Dy", 0.9591, 0.251, 0.9744], ["O", 0.7663, 0.0898, 0.6755], ["O", 0.6488, 0.6708, 0.9019], ["O", 0.7806, 0.2993, 0.9479], ["O", 0.1538, 0.4498, 0.5677], ["O", 0.6992, 0.6752, 0.2039], ["O", 0.696, 0.9513, 0.1567], ["Ga", 0.6288, 0.5439, 0.2996], ["Dy", 0.5246, 0.3109, 0.5789], ["Dy", 0.5695, 0.6007, 0.0588], ["Dy", 0.556, 0.0215, 0.0531], ["O", 0.71, 0.6191, 0.4246], ["O", 0.051, 0.7936, 0.3776], ["O", 0.5766, 0.1901, 0.735], ["Ga", 0.5118, 0.2462, 0.8746], ["O", 0.4325, 0.6045, 0.9153], ["Dy", 0.7854, 0.7554, 0.8094], ["Dy", 0.4665, 0.789, 0.8738], ["O", 0.2628, 0.727, 0.2332], ["O", 0.4631, 0.9753, 0.2385], ["O", 0.8261, 0.9181, 0.9175], ["O", 0.6458, 0.4461, 0.1559], ["O", 0.1176, 0.4207, 0.3232], ["O", 0.5371, 0.9599, 0.5819], ["O", 0.7234, 0.8745, 0.6807], ["Dy", 0.3283, 0.8795, 0.1234], ["Dy", 0.9252, 0.994, 0.7616], ["O", 0.1343, 0.1858, 0.5963], ["O", 0.0042, 0.9329, 0.5915], ["O", 0.2957, 0.8475, 0.9226], ["Dy", 0.6219, 0.7598, 0.5531], ["O", 0.9677, 0.7727, 0.7601], ["O", 0.5439, 0.4073, 0.906], ["Ga", 0.3722, 0.6738, 0.3335], ["O", 0.7137, 0.6338, 0.6672], ["Dy", 0.1876, 0.289, 0.1668], ["Ga", 0.0699, 0.0155, 0.0446], ["O", 0.2226, 0.4324, 0.0425], ["Ga", 0.2695, 0.1049, 0.6018], ["O", 0.5985, 0.4136, 0.407], ["O", 0.2941, 0.6133, 0.4557], ["O", 0.3707, 0.0451, 0.0408], ["Dy", 0.5867, 0.8263, 0.2572], ["O", 0.5574, 0.9653, 0.8619], ["O", 0.669, 0.4024, 0.6609], ["Dy", 0.2909, 0.5715, 0.6422], ["O", 0.3194, 0.2444, 0.2949], ["Dy", 0.3589, 0.8577, 0.5717], ["O", 0.1382, 0.1631, 0.0199], ["O", 0.4874, 0.6044, 0.2479], ["O", 0.2057, 0.5486, 0.8156], ["O", 0.1815, 0.7455, 0.6403], ["O", 0.9082, 0.8232, 0.1683], ["Dy", 0.1076, 0.5931, 0.426], ["Dy", 0.7977, 0.5018, 0.5502], ["Dy", 0.195, 0.2911, 0.4423], ["Dy", 0.0694, 0.9868, 0.4203], ["O", 0.0807, 0.6658, 0.9977], ["Dy", 0.908, 0.1702, 0.2628], ["O", 0.0249, 0.4035, 0.8882], ["O", 0.273, 0.0015, 0.4614], ["O", 0.6143, 0.176, 0.4319], ["O", 0.5687, 0.2043, 0.0169], ["Ga", 0.6165, 0.0128, 0.7209], ["Dy", 0.0773, 0.7436, 0.1797], ["O", 0.985, 0.3225, 0.154], ["Dy", 0.3472, 0.4363, 0.8931], ["O", 0.3535, 0.2392, 0.8603]]}, "notes_on_the_results": {"known_limit": "Against 12 measured cases on GaN and SiC, ten of this method's conduction edges were within about 0.8 eV, as often high as low. MgO's was about 3 eV too low, and that of an oxide of Al and Ti 1.5 eV too high. So a change in the barrier for electrons between insulators was no better than predicting none. Where our DFT code holds a lanthanide's 4f shell in the core, it uses pslibrary's PAW files with an added f projector. That projector was set by agreement with VASP, so a repeat in VASP isn't wholly independent. "}, "run_times": ["r²SCAN and HSE06 on the channel's crystal in our DFT code (4 atoms): 11 s on 16 vCPUs (Intel Xeon).", "melt, quench and vibrations of the glass with PET-MAD, 6 runs (100 atoms): 1,215 to 1,821 s each on 4 vCPUs (AMD EPYC, Intel Xeon).", "r²SCAN relaxation of the glass in our DFT code, 6 runs (100 atoms): 254 to 564 s each on 16 vCPUs (AMD EPYC, Intel Xeon).", "levels of the glass in our DFT code, once with HSE06 and twice with dielectric-dependent PBE0, 6 runs (100 atoms): 234 to 419 s each on 16 vCPUs (AMD EPYC).", "melt and quench of the insulator on the channel with PET-MAD, 10 runs (287 atoms): 783 to 1,581 s each on 16 vCPUs (AMD EPYC, Intel Xeon).", "r²SCAN relaxation of the stack in our DFT code, 10 runs (377 atoms): 575 to 820 s each on 16 vCPUs (AMD EPYC, Intel Xeon)."]}